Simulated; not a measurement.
{"formula": "KNO2", "space_group": "P2_1/c", "property": "relaxed structure and formation energy", "method": {"name": "r²SCAN", "program": "dft", "known_error": "On oxides and halides in our tests, it missed measured formation enthalpies by 0.07 eV per atom and volumes by 1% on average. Its competing phases and elements may have used one too. Put on one zero, their energies agreed within 0.13 meV per atom in nine of ten, but about one magnetic run in fifty ended in another state."}, "notes": ["A learned potential took the relaxation's first steps, and DFT finished it. No distortion of lower symmetry was looked for, except any that an order of spins or orbitals brings, so the crystal may be unstable against one.", "The hull is built from a list of measured and predicted phases of these elements, in the same method. Most of those were relaxed by a learned potential and then loosely by DFT, which in a few left the potential's cell as it was.", "A label such as O1 counts that element's sites, in the structure's order.", "The formation energy is relative to bcc K, N₂ molecules and O₂ molecules.", "The gap in r²SCAN is typically 20 to 30% too narrow, by our tests."], "values": {"formation_energy_eV_per_atom": -0.978, "energy_above_hull_meV_per_atom": 16, "cohesive_energy_eV_per_atom": 3.81, "band_gap_eV": 2.95, "gap_is_direct": false, "least_direct_gap_eV": 3.01, "density_g_per_cm3": 2.01, "volume_Å3_per_atom": 17.6, "magnetic_order": "none", "dimensions_of_bonding": 3, "is_polar": false, "nearest_neighbours_Å": {"N–O": 1.26, "K–O": 2.75}, "neighbours": {"K": "7 O (6 at 2.75 to 2.94 and 1 at 3.47 Å) and 1 N at 2.90 Å [4 more N at 3.36 to 3.54 Å]", "N": "2 O at 1.26 Å (115° apart) and 1 K at 2.90 Å", "O1": "1 N at 1.26 Å and 4 K (3 at 2.75 to 2.94 and 1 at 3.47 Å)", "O2": "1 N at 1.26 Å and 3 K (1 at 2.77, 1 at 2.78 and 1 at 2.84 Å)"}, "lowest_mixture_of_other_formulas": [{"formula": "KNO3", "space_group": "Pnma", "share_of_atoms": 0.5, "formation_energy_eV_per_atom": -1.059, "structure_is_from": "the Materials Project"}, {"formula": "K3NO4", "space_group": "Pnma", "share_of_atoms": 0.4, "formation_energy_eV_per_atom": -1.158, "structure_is_from": "the Materials Project"}, {"formula": "N2", "space_group": "Pa-3", "share_of_atoms": 0.1, "formation_energy_eV_per_atom": -0.016, "structure_is_from": "the Materials Project"}], "energy_above_that_mixture_meV_per_atom": 16}, "measured": ["Measured on KNO2 (monoclinic, Cm): density 1.915 g/cm³.", "Measured on KNO2 (phase not stated): density 1.92 g/cm³ (298 K).", "Measured on KNO2 (phase not stated): density 1.915 g/cm³ (given as specific gravity).", "Measured on KNO2 (rhombic): formation enthalpy -88.39 kcal/mol (298 K).", "Measured on KNO2 (orthorhombic): formation enthalpy -369.82 kJ/mol (298.15 K).", "Measured on KNO2 (Cm): volume 18.41 Å³/atom (diffraction)."], "structure": {"cell": {"a": 4.384, "b": 9.725, "c": 6.925, "beta": 107.47}, "sites": [["K", "4e", 0.0842, 0.1384, 0.285], ["N", "4e", 0.4275, 0.5909, 0.6806], ["O", "4e", 0.2965, 0.0888, 0.6953], ["O", "4e", 0.3461, 0.7029, 0.5892]], "relaxed_in": "r²SCAN", "before_relaxation": {"source": "a calculated one from the Materials Project", "space_group": "P2_1/c", "cell": {"a": 4.402, "b": 9.626, "c": 6.992, "beta": 108.08}, "sites": [["K", "4e", 0.0858, 0.1408, 0.2896], ["N", "4e", 0.4256, 0.5878, 0.6821], ["O", "4e", 0.2947, 0.0876, 0.6944], ["O", "4e", 0.3408, 0.7004, 0.5871]]}}, "notes_on_the_results": {"notes": ["Another structure of this formula, one from the Materials Project in space group Cm, lies 1 meV per atom above the crystal, which counts as a tie, and its volume is about 2% larger.", "No moments survive from a start with parallel spins.", "The band gap is indirect, from the zone-boundary point k = (0.5, 0.5, 0) to a point near k = (0.07, 0, 0.36). The least direct gap lies at a point near k = (0.06, 0, 0.2). Here k is in the reciprocal axes of the conventional cell."]}, "run_times": {"relaxation_and_ground_state": ["r²SCAN single point (16 atoms, 40 k-points, spin-polarised): 24 s on 4 vCPUs (AMD EPYC).", "r²SCAN single point (16 atoms, 144 k-points): 8 s on 16 vCPUs (AMD EPYC).", "r²SCAN relaxation, 2 runs (16 atoms, 40 k-points): 7 s (2 steps) and 11 s (11 steps) on 16 vCPUs (AMD EPYC).", "r²SCAN single point with band energies, 2 runs (16 atoms, 40 k-points): 6 s (bands at 40 k-points) and 9 s (bands at 106 k-points) on 16 vCPUs (AMD EPYC).", "r²SCAN single point with band energies (16 atoms, 40 k-points, bands at 25 k-points): 16 s on 4 vCPUs (AMD EPYC).", "Together these used 14 vCPU-minutes."]}}